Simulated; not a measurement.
{"property": "XPS core-level shifts at a defect", "host": "β-Ga₂O₃", "formula": "Ga2O3", "space_group": "C2/m", "defect": "C on a site of O next to an interstitial H", "symbol": "C_O–H_i(-1)", "charge": -1, "series": ["Core-level shifts of C in β-Ga₂O₃", "Core-level shifts of the host's atoms around a guest on a site of O next to an interstitial H in β-Ga₂O₃"], "method": "Every value is calculated by DFT, and not measured, in the plane-wave PAW program VASP 6.6.1. The cell has 170 sites, on a lattice from r²SCAN in our DFT code, with one mean-value k-point, a cutoff of 410 eV, a finer grid for the density than usual and the PAW files C, Ga_d_GW, H and O. The start is the lowest state of this charge in an earlier search of many sites, shapes and spins, in r²SCAN and HSE06. Its relaxation is in the meta-GGA r²SCAN, as a closed shell. That state's bonds, charges and core levels are used to choose at most three atoms, within 5.5 Å of the defect. On that structure, r²SCAN, the screened hybrid HSE06 and the GGA PBEsol give each one's binding energy as the difference of two total energies (ΔSCF), without and with a whole core hole. Its electron leaves the cell, the valence electrons relax, and the atoms and the other core electrons are held. The hole has no spin, and there is no spin–orbit coupling. Such an energy holds a constant of the PAW file, so only its shift is given, from a reference in the same supercell. Our own code aligns each cell with the perfect one by its far atoms' core levels, and takes out the potential of a charged defect's images, as Kumagai and Oba's point charges (Phys. Rev. B 89, 195205) in the crystal's calculated static permittivity. Bader charges are from critic2, with the smooth valence density summed in the whole density's basins, so they can differ from all-electron ones. The warm-ups start from neutral atoms' density, which in a charged cell draws a harmless warning from VASP's mixer (BRMIX).", "definitions": "A positive shift is to a higher binding energy. It's that between two peaks of one sample, with one Fermi level, in the limit of few defects. A defect that moves the Fermi level also moves all the peaks together, which isn't counted. A charged defect's own potential is counted, with no screening by free carriers or by a nearby defect of the other sign. The initial-state part is from the Kohn–Sham core level in the ground state, and the screening part is the rest, which is negative where the electrons screen the hole better than at the reference. The final state is the one that an SCF with a closed shell reached, and there are no satellites, widths or intensities. Few atoms lie beside a dilute defect, so a shift doesn't show that its peak could be seen. A small v is a vacancy.", "lab_check": "This method missed its lab check, whose mark was a mean miss of 25%. On 36 shifts of a host's atom with one or two known bonds changed, r²SCAN's mean miss was 0.63 eV, or 56% of the measured shifts' mean size (59% in HSE06 and 52% in PBEsol). Of the 34 that were measured at 0.3 eV or more, it gave 33 the right sign and 1 almost no shift, but it gave the smaller shift of Si–H in silicon the wrong sign. All are lines of O, C, Si, Ge or As, so no metal's line was checked, and none was measured at a lone defect in a bulk crystal. They are of the same bond at a surface, at an interface or in a film, where its strain, screening and charge differ. Our shift was too large in 13 of the 14 where our defect was charged (mostly O–H), and too small in 15 of the 22 where it was neutral. On 6 shifts between two forms of a guest, mostly in heavily doped or implanted samples, r²SCAN's mean miss was 2.55 eV (89%), with every sign right. Most of that miss is from two shifts in SiO₂ between forms of opposite charge, which it made about 2.5 times too large.", "known_error": "In our tests in r²SCAN, a cell about twice as large moved 35 shifts at 16 charged defects by a mean 0.02 eV (1.5% of their mean size) and at most 0.08, and 12 shifts at 6 neutral ones by a mean 0.04 eV (6%) and at most 0.15, at a deep defect in silicon. A cutoff of 600 eV with harder PAW files for the light elements moved 20 shifts by a mean 0.01 eV (0.7%). Like atoms' core levels in the perfect cells differ by up to 0.04 eV, and mostly by under 0.01, so a shift of under 0.1 eV means little. Searching 61 defects again, with three times the random moves, found a lower state at 7 of their 183 stable charges (4%).", "notes": ["H has no core level."], "lines": [{"line": "C 1s", "atom": "C1", "which": "the defect's own C", "neighbours_in_r²SCAN": "1 H at 1.08 Å and 3 Ga at 1.88 to 1.95 Å", "Bader_charge_in_r²SCAN_e": -1.11, "against": "the line of C_i(+4) in the same crystal", "note": "With the hole in the reference the lowest empty level lies only 0.03 eV in r²SCAN above the highest filled one, at this k-point, and the far atoms feel only part of the charge that they do of a hole in the perfect crystal (50% in r²SCAN). So some charge may have fallen towards that hole, or another final state may lie close by, and this shift is less sure.", "shift_eV": {"r²SCAN": -10.89, "HSE06": -11.44}, "no_value": {"PBEsol": "Its reference gave no value. With the core hole, the far atoms feel about half of the usual charge or less, by a rough test of ours. So unless a filled defect level is only polarised, the valence band may have given the defect much of an electron, leaving a hole spread over the cell, whose energy this cell can't give."}, "agreement_between_methods": "The two methods agree on the sign. They span 0.55 eV, or 5% of their mean size.", "parts_in_r²SCAN_eV": {"initial_state": -9.94, "screening": -0.95}, "alignment_and_images_included_in_r²SCAN_eV": -1.49, "reference_sites_in_r²SCAN": [{"neighbours": "3 O at 1.29 to 1.30 Å", "Bader_charge_e": 2.3}]}, {"line": "Ga 2p", "atom": "Ga4", "which": "the Ga whose bonds the defect changes most, or one of several such, which is on or near a site of its own, 1.9 Å from the nearest part of the defect", "neighbours_in_r²SCAN": "1 C at 1.94 Å and 5 O at 1.97 to 2.19 Å", "Bader_charge_in_r²SCAN_e": 1.8, "against": "the line of Ga on the same kind of site in the perfect crystal", "shift_eV": {"r²SCAN": -1.01, "HSE06": -1.05, "PBEsol": -0.96}, "shift_from_the_mean_line_of_all_its_sites_eV": {"r²SCAN": -1.05, "HSE06": -1.09, "PBEsol": -1.02}, "agreement_between_methods": "The three methods agree on the sign. They span 0.09 eV, or 9% of their mean size.", "parts_in_r²SCAN_eV": {"initial_state": -0.75, "screening": -0.26}, "alignment_and_images_included_in_r²SCAN_eV": -0.27, "reference_sites_in_r²SCAN": [{"share": 0.5, "neighbours": "4 O at 1.84 to 1.87 Å", "Bader_charge_e": 1.91, "shift_from_the_mean_eV": 0.04}, {"is_this_atom's": true, "share": 0.5, "neighbours": "6 O at 1.94 to 2.08 Å", "Bader_charge_e": 2.0, "shift_from_the_mean_eV": -0.04}]}, {"line": "O 1s", "atom": "O13", "which": "the O whose bonds the defect changes most, or one of several such, which is on or near a site of its own, 2.8 Å from the nearest part of the defect", "neighbours_in_r²SCAN": "4 Ga at 1.83 to 2.19 Å", "Bader_charge_in_r²SCAN_e": -1.31, "against": "the line of O on the same kind of site in the perfect crystal", "shift_eV": {"r²SCAN": -0.9, "HSE06": -0.93, "PBEsol": -0.87}, "shift_from_the_mean_line_of_all_its_sites_eV": {"r²SCAN": -0.8, "HSE06": -0.83, "PBEsol": -0.76}, "agreement_between_methods": "The three methods agree on the sign. They span 0.06 eV, or 7% of their mean size.", "parts_in_r²SCAN_eV": {"initial_state": -0.86, "screening": -0.04}, "alignment_and_images_included_in_r²SCAN_eV": -0.27, "reference_sites_in_r²SCAN": [{"is_this_atom's": true, "share": 0.33, "neighbours": "4 Ga at 1.87 to 2.08 Å", "Bader_charge_e": -1.31, "shift_from_the_mean_eV": 0.1}, {"share": 0.33, "neighbours": "3 Ga at 1.84 to 1.94 Å", "Bader_charge_e": -1.3, "shift_from_the_mean_eV": 0.12}, {"share": 0.33, "neighbours": "3 Ga at 1.84 to 1.94 Å", "Bader_charge_e": -1.3, "shift_from_the_mean_eV": -0.22}]}], "structure_in_r²SCAN": {"shape": "One C lies on a 3-fold site of O, with 1 H at 1.08 Å and 3 Ga at 1.88 to 1.95 Å. One H lies between the sites, with 1 C at 1.08 Å, 4 O at 2.27 to 2.61 Å and 5 Ga at 2.37 to 2.49 Å. Those two atoms are 1.08 Å apart. The site of O that holds C is of kind 3 of 3, which has 3 Ga at 1.84 to 1.94 Å in the perfect crystal.", "largest_force_eV_per_Å": 0.02, "triplet_above_the_closed_shell_at_this_structure_and_k_point_eV": 2.73, "nearest_and_most_shifted_atoms": {"columns": "atom, x, y and z (Å from the defect's middle), Bader charge (e), and initial-state shift (eV; C 1s, Ga 2p and O 1s) from its own site in the perfect crystal, or for one of the defect's own atoms from its reference", "rows": ["C1 -0.539 -0.001 0.053 -1.11 -9.94", "H2 0.539 0.001 -0.053 -0.09 –", "Ga3 -1.167 0.000 -1.721 +1.66 -0.82", "Ga4 -1.013 1.515 1.175 +1.80 -0.75", "Ga5 -1.011 -1.515 1.180 +1.80 -0.76", "O6 1.801 -1.535 -1.156 -1.30 -0.34", "O7 1.801 1.539 -1.157 -1.30 -0.35", "Ga8 2.206 -1.534 0.643 +1.90 -0.25", "Ga9 2.207 1.538 0.642 +1.90 -0.26", "O10 0.923 1.566 1.987 -1.31 -0.57", "O11 0.924 -1.567 1.992 -1.31 -0.56", "Ga12 2.081 0.002 -2.320 +1.99 -0.22", "O13 -1.180 -0.007 2.734 -1.31 -0.86", "O14 3.189 0.002 0.917 -1.30 -0.28", "O15 -2.966 -1.536 0.920 -1.30 -0.41", "O16 -2.968 1.536 0.913 -1.30 -0.42", "O17 -2.169 -1.540 -2.081 -1.30 -0.48", "O18 -0.670 -3.114 0.066 -1.30 -0.48"]}, "references": {"C_i(+4)": "One C lies between the sites, with 3 O at 1.29 to 1.30 Å. Of the host's other atoms, these have drawn apart: Ga–O from 1.94 to 2.81 Å and Ga–O from 1.94 to 2.80 Å."}, "primitive_cell_Å": ["0.0000 3.0398 0.0000", "-1.3888 0.0000 5.6410", "6.1283 -1.5199 0.0022"], "supercell_matrix": [[-2, -2, -1], [-4, 1, 0], [1, -1, -2]], "nearest_image_Å": 12.6}, "run_times": ["r²SCAN relaxation in VASP, with core levels and a triplet's single point, 2 runs (171 atoms): 2,355 to 2,735 s each on 16 vCPUs (AMD EPYC).", "r²SCAN relaxation of the perfect cell in VASP, with core levels (170 atoms): 1,010 s on 16 vCPUs (AMD EPYC).", "r²SCAN single point in VASP, and its Bader charges in critic2, 3 runs (170 to 171 atoms): 614 to 727 s each on 16 vCPUs (AMD EPYC, Intel Xeon).", "r²SCAN single points without a core hole and with each, in VASP, from a semilocal warm-up, 4 runs (170 to 171 atoms): 1,488 to 2,211 s each on 16 vCPUs (AMD EPYC).", "HSE06 single point without a core hole, in VASP, from a semilocal warm-up, 3 runs (170 to 171 atoms): 1,818 to 2,865 s each on 16 vCPUs (AMD EPYC, Intel Xeon).", "HSE06 single point with a core hole, in VASP, from a semilocal warm-up, 9 runs (170 to 171 atoms): 2,048 to 4,410 s each on 16 vCPUs (AMD EPYC, Intel Xeon).", "PBEsol single points without a core hole and with each, in VASP, from a semilocal warm-up, 4 runs (170 to 171 atoms): 679 to 1,365 s each on 16 vCPUs (AMD EPYC, Intel Xeon).", "PBEsol single point without a core hole, in VASP, from a semilocal warm-up (170 atoms): 371 s on 16 vCPUs (AMD EPYC)."]}